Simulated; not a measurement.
{"formula": "Ba2TaWO6", "space_group": "Fm-3m", "property": "magnetic ground state among collinear orders", "method": {"name": "r²SCAN+U (U = 3 eV on W)", "program": "dft", "known_error": "On oxides and halides with a U in our tests, it told rightly whether a magnet has a net moment or is an antiferromagnet in 158 of 184, missed measured ordered moments by 0.3 μB on average, and gave an order to 10 of 11 that really have none. Its competing phases and elements may have used one too. Put on one zero, their energies agreed within 0.13 meV per atom in nine of ten, but about one magnetic run in fifty ended in another state."}, "notes": ["The moments are spins alone, and a site's is that within a sphere whose radius is about 0.4 of its atom's shortest bond. That holds only a third to three quarters of a 4d or 5d ion's spin.", "The values with spin–orbit coupling rest on a further run, with no atom moved and the spins started along c. All the others leave it out.", "The gap in r²SCAN+U may be too narrow, but a U on Mo or W can also open a gap in a crystal that is really a metal.", "The magnetic orders were compared without spin–orbit coupling, which is strong on W, and can change which is lowest."], "caution": "Some of these results are doubtful; see the notes after them.", "values": {"magnetic_order": "antiferromagnetic", "kind_of_order_is_decided_in_this_method": true, "net_moment_μB_per_formula_unit": 0.0, "site_moments_μB": {"W": [1.4, -1.4]}, "with_spin_orbit": {"sizes_of_spin_moments_μB": {"W": 1.37}}, "without_it_on_the_same_k_points": {"sizes_of_spin_moments_μB": {"W": 1.4}}, "list_of_orders": [{"order": "the ground state's order (spins opposed in 2/3 of the W–W pairs at 5.83 Å)", "energy_meV_per_magnetic_atom": -89}, {"order": "spins opposed in half of the W–W pairs at 5.83 Å", "energy_meV_per_magnetic_atom": -72}, {"order": "parallel spins", "energy_meV_per_magnetic_atom": 0}, {"order": "no moments", "energy_meV_per_magnetic_atom": 1944}]}, "structure": {"cell": {"a": 8.229}, "sites": [["Ba", "8c", 0.25, 0.25, 0.25], ["Ta", "4a", 0, 0, 0], ["W", "4b", 0.5, 0.5, 0.5], ["O", "24e", 0.2424, 0, 0]], "relaxed_in": "r²SCAN+U (U = 3 eV on W)", "starting_structure": "a calculated one from the Alexandria database"}, "ground_state": {"method": "r²SCAN+U", "program": "dft", "energy_above_hull_meV_per_atom": 33}, "notes_on_the_results": {"notes": ["By their coarse meshes of k-points, the list's energies can be several meV off.", "The lowest calculated mixture of competing phases rests on the fitted energy of W, with which that metal's compounds are usually off by 0.1 eV for each of its atoms, and seldom by over 0.3. Alloys and other metal-rich compounds of W are left out in r²SCAN+U, and one of them might lower the mixture.", "Spins are opposed in 2/3 of the W–W pairs at 5.82 Å and in none at 8.23 Å. The spins form alternating (100) layers, 4.1 Å apart.", "This is the lowest state found from four collinear starts. The list's distances and energies, per W, are from rougher runs with fewer k-points, on the structure relaxed from parallel spins. With the two compared states relaxed and with the full k-points, this state lies 91 meV per W below parallel spins. In the list, the state at +1944 is a metal."]}}